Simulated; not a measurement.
{"formula": "LaPdCuGa2", "space_group": "P4/nmm", "property": "plasma frequency and Fermi velocity", "method": {"name": "r²SCAN", "program": "The DFT code and BoltzTraP2 26.3.1", "known_error": "In our tests on 28 metals, its plasma frequencies missed the measured ones by 13% in the median and were mostly too high, most of all in the magnets Fe and FeSn, at 1.7 and 2.6 times the measured."}, "notes": ["BoltzTraP2 interpolated the bands from 1768 irreducible k-points. The sums over the Fermi surface are at 300 K, without spin–orbit coupling. The plasma frequency is Drude's, unscreened. All electrons are taken to have one mean free path λ, which isn't calculated. Correlations that make electrons heavier are left out."], "values": {"plasma_frequency_eV": 4.84, "rms_fermi_velocity_1e5_m_per_s": 5.03, "resistivity_times_mean_free_path_1e-16_ohm_m2": 11.4, "lowest_plasma_frequency_eV": 3.59, "highest_plasma_frequency_eV": 5.36, "resistivity_times_mean_free_path_along_best_axis_1e-16_ohm_m2": 9.1, "resistivity_times_mean_free_path_along_worst_axis_1e-16_ohm_m2": 23.0}, "structure": {"origin_choice": 2, "cell": {"a": 4.36, "c": 10.032}, "sites": [["La", "2c", 0.25, 0.25, 0.2442], ["Pd", "2c", 0.25, 0.25, 0.6314], ["Cu", "2a", 0.75, 0.25, 0], ["Ga", "2b", 0.75, 0.25, 0.5], ["Ga", "2c", 0.25, 0.25, 0.8819]], "relaxed_in": "r²SCAN", "starting_structure": "a calculated one, made by putting other elements into a structure from the Materials Project or the Crystallography Open Database and relaxing it with the learned potential PET-OMat"}, "ground_state": {"method": "r²SCAN", "program": "dft", "energy_above_hull_meV_per_atom": 17, "magnetic_order": "none"}, "notes_on_the_results": {"notes": ["The plasma frequency is 5.36 eV in the ab plane and 3.59 along c, with a root mean square of 4.84. On their own k-mesh, these sums have 0.67 states per eV and atom at the Fermi level.", "The resistivity times λ is 9.10 × 10⁻¹⁶ Ω m² in the ab plane and 23.0 along c, with a harmonic mean of 11.4."]}, "run_times": {"this_property": ["r²SCAN single point with band energies (10 atoms, 256 k-points, bands at 50 k-points): 24 s on 4 vCPUs (AMD EPYC).", "r²SCAN single point with band energies, 9 runs (10 atoms, 256 k-points): from 11 s (bands at 126 k-points) to 29 s (bands at 884 k-points) on 16 vCPUs (AMD EPYC), summing to 3.0 min.", "BoltzTraP2, band interpolation and Boltzmann transport, 5 runs (10 atoms, 8 bands): from 6 s (126 irreducible k-points) to 39 s (1,768 irreducible k-points) on 4 vCPUs, summing to 72 s.", "Together these used 55 vCPU-minutes."]}}